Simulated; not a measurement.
{"formula": "CrSb2S4Br", "space_group": "C2/m", "property": "one free layer's structure and bands, and the energy to peel it off the crystal", "method": {"name": "r²SCAN+rVV10, with HSE06 for the gap that is marked so", "program": "dft", "known_error": "Layers with moments or a Hubbard U are all but untested against measurement, and in our tests of r²SCAN+rVV10 on others its exfoliation energies lay within the wide scatter of measurements for three crystals and 35% under the one measurement for a fourth, the gaps of 11 monolayers were on average a fifth narrower than tunnelling spectra give on a substrate (which itself narrows them), and the ionisation energies of three dichalcogenides were within 0.15 eV of the usual values on a substrate, so that with the narrow gaps their affinities came out 0.4 to 0.6 eV too large, while wide-gap BN's ionisation energy was 1.5 eV too small. Those tests were all without HSE06."}, "notes": ["Energies are for each Å² that the layer has in the crystal.", "The gap is called direct or indirect in the zone of the layer's magnetic cell.", "X lies along the layer's a, and Y along its b.", "The layer's other figures leave out spin–orbit coupling.", "The free layer keeps the order of spins that it has within the crystal, and no other was tried.", "The layer was relaxed with about 14 Å of vacuum between its images, keeping its symmetry, and wasn't tested for distortions or unstable vibrations. Its cell is converged to about 0.3% by its stress, with any steps made between relaxations in fixed cells.", "The space group and the ground state are the bulk crystal's, as are the sizes of the errors in the later notes, though their warnings about the method hold for the layer too.", "The remaining notes are on the crystal's structure and ground state.", "Without a U, the gap in r²SCAN+rVV10 of a compound with moments on an open d shell can be several times too narrow.", "r²SCAN+rVV10 can choose the wrong magnetic order, or give one to a crystal that really has none."], "caution": "Some of these results are doubtful; see the notes after them.", "structure": {"free_layer": {"layer_group_in_its_standard_setting": "p2/m11", "cell": {"a": 3.586, "b": 22.483, "gamma": 90.0}, "columns": ["element", "x", "y", "height_Å", "moment_within_its_sphere_μB"], "atoms": [["Cr", 0.0, 0.0, 0.0, -2.78], ["Cr", 0.0, 0.5, 0.0, 2.78], ["Sb", 0.5, 0.3659, -0.538, 0.02], ["Sb", 0.5, 0.8659, -0.538, -0.02], ["Sb", 0.5, 0.1341, 0.538, -0.02], ["Sb", 0.5, 0.6341, 0.538, 0.02], ["S", 0.5, 0.469, -1.494, -0.05], ["S", 0.5, 0.969, -1.494, 0.05], ["S", 0.0, 0.0989, -1.03, 0.04], ["S", 0.0, 0.5989, -1.03, -0.04], ["S", 0.0, 0.4011, 1.03, -0.04], ["S", 0.0, 0.9011, 1.03, 0.04], ["S", 0.5, 0.031, 1.494, 0.05], ["S", 0.5, 0.531, 1.494, -0.05], ["Br", 0.0, 0.25, 0.0, 0.0], ["Br", 0.0, 0.75, 0.0, 0.0]], "relaxed_in": "r²SCAN+rVV10"}, "bulk_crystal": {"cell": {"a": 11.956, "b": 3.682, "c": 9.335, "beta": 117.24}, "sites": [["Cr", "2a", 0, 0, 0], ["Sb", "4i", 0.2103, 0, 0.7592], ["S", "4i", 0.1587, 0, 0.2813], ["S", "4i", 0.3885, 0, 0.0502], ["Br", "2d", 0, 0.5, 0.5]], "relaxed_in": "r²SCAN+rVV10", "starting_structure": "a calculated one, made by putting other elements into a structure from the Materials Project or the Crystallography Open Database and relaxing it with the learned potential PET-OMat"}}, "values": {"exfoliation_energy_meV_per_Å2": 31.2, "exfoliation_energy_meV_per_atom": 162, "layer_band_gap_eV": 1.53, "layer_gap_is_direct": null, "layer_least_direct_gap_eV": 1.61, "layer_least_direct_gap_at": "a point 0.4 of the way from Γ to Y", "layer_band_gap_hse06_eV": 1.98, "layer_band_gap_with_spin_orbit_eV": 1.48, "layer_ionisation_energy_eV": 5.8, "layer_electron_affinity_eV": 4.26, "layer_magnetic_order": "antiferromagnetic", "layer_thickness_between_outermost_nuclei_Å": 2.99, "layer_strain_when_freed_percent": {"least": -2.6, "greatest": -0.6}, "layer_spacing_in_the_crystal_Å": 4.39, "shortest_contact_between_layers_Å": 3.14}, "ground_state": {"method": "r²SCAN+rVV10", "program": "dft", "energy_above_hull_meV_per_atom": 30, "magnetic_order": "antiferromagnetic"}, "notes_on_the_results": {"notes": ["The layer's gap comes out indirect, with its valence top at Γ and its conduction bottom at a point 0.7 of the way from Γ to X, but by under 0.1 eV, too little for the method to settle.", "In HSE06, by the DFT code, at the same positions and without spin–orbit coupling, the layer's gap is 1.98 eV. The crystal's gap in HSE06 is 1.66 eV.", "In the DFT code's r²SCAN+rVV10, the layer's gap is 1.48 eV with spin–orbit coupling and 1.53 eV without. The run with the coupling was started with the spins along the layer's normal.", "The cell given is the layer's magnetic one, with 2 times the area of its chemical cell.", "The shortest contact between the crystal's layers is Sb–S, which may be partly a chemical bond, unlike those in the van der Waals crystals of our tests."]}, "run_times": {"this_property": ["r²SCAN+rVV10 single point, 24 runs (16 atoms, spin-polarised): from 4 s to 21 s (both of those: 42 k-points) on 16 vCPUs, summing to 4.0 min.", "r²SCAN+rVV10 single point (16 atoms, 6 k-points, spin-polarised, cell with vacuum): 21 s on 4 vCPUs (AMD EPYC).", "r²SCAN+rVV10 relaxation in a fixed cell, 5 runs (16 atoms, 6 k-points, spin-polarised, cell with vacuum): from 11 s to 27 s (both of those: 5 steps) on 16 vCPUs, summing to 1.7 min.", "r²SCAN+rVV10 single point with band energies, 7 runs (16 atoms, spin-polarised): from 11 s (6 k-points, bands at 15 k-points) to 88 s (7 k-points, bands at 41 k-points, cell with vacuum) on 16 vCPUs, summing to 5.5 min.", "HSE06 single point with band energies (16 atoms, 5 k-points, bands at 8 k-points, spin-polarised, cell with vacuum): 67 s on 32 vCPUs (Intel Xeon).", "HSE06 single point with band energies (16 atoms, 24 k-points, bands at 1 k-point, spin-polarised): 50 s on 16 vCPUs (Intel Xeon).", "PBEsol+U single point, 2 runs (16 atoms, spin-polarised): 11 s (10 k-points) and 20 s (4 k-points, cell with vacuum) on 4 vCPUs (Intel Xeon).", "HSE06 single point (16 atoms, 5 k-points, spin-polarised, cell with vacuum): 30 s on 32 vCPUs (Intel Xeon).", "HSE06 single point (16 atoms, 24 k-points, spin-polarised): 41 s on 16 vCPUs (Intel Xeon).", "r²SCAN+rVV10+SOC single point with band energies (16 atoms, 6 k-points, bands at 15 k-points): 67 s on 16 vCPUs (Intel Xeon).", "Together these used 4.6 vCPU-hours."]}}